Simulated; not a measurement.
{"property": "core-level binding energies and their shifts (XPS)", "surface": "bare Cu(111)", "species": "SiMe3(NMe2) ((dimethylamino)trimethylsilane), adsorbed whole. Its N is bonded to 1 Cu of the surface.", "structure_from": "r²SCAN+rVV10 in our DFT code relaxed it, after a search with a learned potential. It's the lowest structure found in which the adsorbate stays whole, and its reactions, which may lead lower, weren't searched for. In that functional it lies at -0.93 eV from the clean slab and the free adsorbate.", "series": ["Core levels after adsorption of trimethylsilyl compounds, Me3SiX, on bare Cu(111), changing the group X", "Core levels after adsorption of SiMe3(NMe2) on the close-packed faces of bare metals, changing the metal", "Core levels after adsorption of SiMe3(NMe2) on bare Cu, changing the face", "Core levels after adsorption of SiMe3(NMe2) on the metals, nitrides and oxides that meet in selective deposition, changing the surface"], "slab": "The slab was cut from the bulk crystal, with 4 atomic layers. The lowest 2 are held at the bulk's places. Here its cell has 64 Cu, Si, 5 C, 15 H and N in all, on 0.88 nm², which makes 1.14 of the added species per nm².", "definition": "A binding energy is the energy that takes one electron out of that atom's core shell, with the other electrons relaxed and the nuclei held, as in the main line of an X-ray photoelectron spectrum (XPS). It counts from the Fermi level. For a shift from a gas, the clean face's work function is added. A shift is this line less the other, so that a positive one is a higher binding energy. Its initial-state part is the change in the depth of the shell's Kohn–Sham level without a hole, and its final-state part is the rest, which is negative where the hole is better screened. Satellites, multiplets and vibrations are left out.", "method": "Plane-wave PAW DFT in VASP 6.6.1, in r²SCAN, RPBE and PBEsol, all on that one structure, with a cutoff of 450 eV, real-space projectors, Gaussian smearing of 0.15 eV, a shifted 4×4 mesh, and the Coulomb kernel cut off across the vacuum. The PAW files are Cu, Si_GW, C, H and N_GW. Each energy is the difference of two self-consistent total energies, with and without the hole (ΔSCF). The hole is spherical and has no spin, and the rest of the core is frozen. The runs have no spin. The electron goes to the Fermi level. Our own classical correction, for a charge and its mirror image with the calculated dipole, takes out the repulsion of the hole's periodic images. Charges are Bader's, from critic2, and count the hole's own. They're only a rough guide to a shift, since a hole makes its atom's basin swell, and the border between two atoms of one element moves easily. So a species' gain of Bader electrons overstates what the hole draws from the slab, most of all where its atom is bonded to the surface. A bond here is a distance within about 0.4 Å of the sum of two covalent radii.", "scale": "The calculation gives only differences, so each functional is made to match one measured line of each element, which no shift depends on: Si 2p3/2 at 107.1 eV in SiH4 gas (our estimate from the 107.3 eV that Ozaki et al., 2016 give for Si 2p, which we take for the doublet's centre); N 1s at 405.52 eV in NH3 gas (as given by Jana and Herbert, 2023); C 1s at 290.84 eV in CH4 gas (as given by Wang and Chong, 2025); Cu 2p3/2 at 932.7 eV from the Fermi level in copper (as given by the X-Ray Data Booklet).", "known_errors": "Our lab check was on faces of metals, clean and with atoms or small molecules. r²SCAN missed 19 measured shifts of the substrate's own top atoms by 0.07 eV on average, or 20% of their mean size (RPBE by 0.06 eV and PBEsol by 0.06 eV), and by 0.1 at most, and had the right sign in 15 of the 15 of 0.2 eV or more. It missed 34 binding energies by 0.20 eV on average, or 0.05% (RPBE by 0.26 eV and PBEsol by 0.27 eV), and by 0.7 at most. In a change of those from one species or surface to another it missed by 0.29 eV, or 23% of the changes' mean size. That met our own marks. It had no case like this one, with such a species on this sort of substrate, so these values' errors may be larger. On the molecules by which we chose the PAW files, r²SCAN's shifts differed on average from those of all-electron PySCF, whose whole core relaxes, by 0.18 eV for Si (7%; 6 molecules; 0.11 eV in the final-state part alone), 0.04 eV for N (1%; 8 molecules; 0.02 eV in the final-state part alone), 0.05 eV for C (1%; 10 molecules; 0.03 eV in the final-state part alone) and 0.09 eV for Cu (16%; 3 molecules; 0.10 eV in the final-state part alone). In tests on Al, Cu or Ru, a line moved by 0.02 eV on average and 0.07 at most with the holes twice as far apart, at the same coverage (6 holes, in PBEsol); by 0.01 eV on average and 0.02 at most with a finer k-mesh (6 holes, in PBEsol); by 0.04 eV on average and 0.14 at most with a cutoff of 600 eV and exact projectors (6 holes, in r²SCAN). At the top of a tall species the holes' distance moved one by 0.11 eV. No thicker slab of a metal was tested. No shift of a surface species from a free molecule was checked against measurements, and such a one also has the error of the face's vacuum level. The lines are for this coverage, and include the field of the species in the other cells. In three PBEsol tests outside metals, a quarter of the coverage moved a line by 0.14 to 0.37 eV, or 14 to 27% of the species' change to the vacuum level. A line also depends on its structure: bonds 0.02 Å shorter moved one molecule's Hf 4f by 0.22 eV.", "substrate": {"about": "Its own lines are of a hole in a supercell of 64 atoms of the bulk crystal, at the slab's calculated lattice. The scales' crystals have lattices of their own, so even a pure metal's line can differ a little from the one that sets its scale.", "binding_energy_eV": {"Cu 2p3/2": {"r²SCAN": 932.8, "RPBE": 932.81, "PBEsol": 932.81}}, "clean_face's_work_function_eV": {"r²SCAN": 4.85, "RPBE": 4.61, "PBEsol": 4.92}, "work_function_with_the_species_in_r²SCAN_eV": 3.53}, "lines": [{"line": "Si 2p3/2", "atom": "Si1", "which_is": "Si in SiMe3(NMe2), bonded to N and 3 C", "atoms_like_it_with_itself": 1, "bond_lengths_ang": {"N": [1.8], "C": [1.86, 1.86, 1.88]}, "height_over_the_clean_face's_outermost_heavy_atom_ang": 3.5, "doubt": "With a hole in every cell the work function is under 2 eV, so the species probably draws too many electrons. In one such test, putting the holes twice as far apart cut those by 30%, and the line by 0.11 eV.", "binding_energy_eV": {"r²SCAN": 101.06, "RPBE": 101.06, "PBEsol": 100.93}, "shifts": [{"from": "free SiMe3(NMe2)'s Si bonded to N and 3 C", "eV": {"r²SCAN": 0.06, "RPBE": -0.12, "PBEsol": 0.0}, "initial-state_part_in_r²SCAN_eV": 1.68, "final-state_part_in_r²SCAN_eV": -1.62}], "in_r²SCAN": {"bader_charge_without_and_with_the_hole_e": [2.85, 2.07], "species'_gain_of_bader_electrons_with_the_hole": 0.35, "correction_for_the_hole's_images_already_included_eV": -0.18}}, {"line": "N 1s", "atom": "N2", "which_is": "N in SiMe3(NMe2), bonded to 2 C and Si, and to Cu of the surface", "atoms_like_it_with_itself": 1, "bond_lengths_ang": {"C": [1.48, 1.48], "Si": [1.8], "surface Cu": [2.32]}, "height_over_the_clean_face's_outermost_heavy_atom_ang": 2.6, "doubt": "With a hole in every cell the work function is under 2 eV, so the species probably draws too many electrons. In one such test, putting the holes twice as far apart cut those by 30%, and the line by 0.11 eV.", "binding_energy_eV": {"r²SCAN": 399.0, "RPBE": 399.03, "PBEsol": 399.06}, "shifts": [{"from": "free SiMe3(NMe2)'s N bonded to 2 C and Si", "eV": {"r²SCAN": 0.12, "RPBE": -0.05, "PBEsol": 0.1}, "initial-state_part_in_r²SCAN_eV": 2.43, "final-state_part_in_r²SCAN_eV": -2.31}], "in_r²SCAN": {"bader_charge_without_and_with_the_hole_e": [-1.44, -1.3], "species'_gain_of_bader_electrons_with_the_hole": 0.36, "correction_for_the_hole's_images_already_included_eV": -0.09}}, {"line": "C 1s", "atom": "C3", "which_is": "C in SiMe3(NMe2), bonded to 3 H and N", "atoms_like_it_with_itself": 2, "bond_lengths_ang": {"H": [1.09, 1.1, 1.1], "N": [1.48]}, "height_over_the_clean_face's_outermost_heavy_atom_ang": 2.9, "binding_energy_eV": {"r²SCAN": 285.58, "RPBE": 285.56, "PBEsol": 285.45}, "shifts": [{"from": "free SiMe3(NMe2)'s C bonded to 3 H and N", "eV": {"r²SCAN": -0.73, "RPBE": -0.92, "PBEsol": -0.78}, "initial-state_part_in_r²SCAN_eV": 1.52, "final-state_part_in_r²SCAN_eV": -2.25}], "in_r²SCAN": {"bader_charge_without_and_with_the_hole_e": [0.31, -0.8], "species'_gain_of_bader_electrons_with_the_hole": 0.37, "correction_for_the_hole's_images_already_included_eV": -0.07}}, {"line": "C 1s", "atom": "C4", "which_is": "C in SiMe3(NMe2), bonded to 3 H and Si", "atoms_like_it_with_itself": 3, "bond_lengths_ang": {"H": [1.09, 1.1, 1.1], "Si": [1.86]}, "height_over_the_clean_face's_outermost_heavy_atom_ang": 3.1, "doubt": "With a hole in every cell the work function is under 2 eV, so the species probably draws too many electrons. In one such test, putting the holes twice as far apart cut those by 30%, and the line by 0.11 eV.", "binding_energy_eV": {"r²SCAN": 284.15, "RPBE": 284.19, "PBEsol": 284.09}, "shifts": [{"from": "free SiMe3(NMe2)'s C bonded to 3 H and Si", "eV": {"r²SCAN": -0.68, "RPBE": -0.86, "PBEsol": -0.73}, "initial-state_part_in_r²SCAN_eV": 1.38, "final-state_part_in_r²SCAN_eV": -2.06}], "in_r²SCAN": {"bader_charge_without_and_with_the_hole_e": [-0.79, -1.46], "species'_gain_of_bader_electrons_with_the_hole": 0.35, "range_of_the_like_atoms'_initial-state_shifts_from_this_one_eV": [-0.01, 0.1], "correction_for_the_hole's_images_already_included_eV": -0.11}}, {"line": "Cu 2p3/2", "atom": "Cu5", "which_is": "surface Cu bonded to 9 Cu, and to N of the species", "atoms_like_it_with_itself": 1, "bond_lengths_ang": {"Cu": "2.53 to 2.68", "species N": [2.32]}, "height_over_the_clean_face's_outermost_heavy_atom_ang": 0.3, "binding_energy_eV": {"r²SCAN": 932.38, "RPBE": 932.38, "PBEsol": 932.37}, "shifts": [{"from": "the substrate's own line", "eV": {"r²SCAN": -0.42, "RPBE": -0.43, "PBEsol": -0.44}, "initial-state_part_in_r²SCAN_eV": -0.45, "final-state_part_in_r²SCAN_eV": 0.03}], "in_r²SCAN": {"bader_charge_without_and_with_the_hole_e": [0.14, 0.63], "correction_for_the_hole's_images_already_included_eV": 0.0}}], "agreement_of_the_functionals": {"shifts_whose_sign_they_agree_on": 3, "shifts_whose_sign_they_disagree_on": 0, "other_shifts_within_0.1_eV_of_zero_in_one_or_more": 2, "their_mean_span": "0.15 eV, or 36% of the shifts' mean size"}, "clean_face's_top_atoms'_binding_energies_in_r²SCAN_eV": ["Cu bonded to 9 Cu, 0.0 Å deep: 932.48", "Cu bonded to 12 Cu, 2.0 Å deep: 932.77"], "structure": {"about": "In Å, with z along the outward normal. The atoms with lines are numbered, and the rest of the species and the slab's nearest atoms follow.", "cell_ang": [[10.07, 0.0, 0.0], [-5.035, 8.721, 0.0], [0.0, 0.0, 23.0]], "atoms": ["Si1 0.00 0.00 0.00", "N2 0.09 1.51 -0.99", "C3 -1.05 2.40 -0.66", "C4 -1.50 -1.01 -0.44", "Cu5 0.05 1.24 -3.29", "H -2.40 -0.41 -0.59", "H -1.34 -1.61 -1.35", "H -1.70 -1.72 0.37", "C 1.58 -0.96 -0.21", "H 1.45 -1.97 0.20", "H 2.42 -0.50 0.31", "H 1.87 -1.08 -1.26", "C -0.17 0.48 1.81", "H 0.60 1.18 2.14", "H -0.07 -0.43 2.41", "H -1.15 0.91 2.03", "C 1.33 2.23 -0.68", "H -2.00 1.91 -0.87", "H -0.99 3.31 -1.27", "H -1.02 2.71 0.40", "H 2.20 1.64 -0.97", "H 1.41 2.49 0.39", "H 1.36 3.17 -1.24", "Cu -1.21 -0.94 -3.58", "Cu -1.21 3.45 -3.59", "Cu 1.32 3.45 -3.59", "Cu 1.32 -0.94 -3.58", "Cu 2.59 1.24 -3.59", "Cu -2.48 1.24 -3.58", "Cu 0.06 -0.19 -5.55", "Cu -1.17 1.96 -5.55", "Cu 1.30 1.96 -5.55", "Cu 2.57 5.61 -3.57", "Cu -4.98 5.60 -3.57", "Cu 3.84 -0.93 -3.56", "Cu -2.46 5.61 -3.57", "Cu 6.34 -0.93 -3.57", "Cu -6.23 3.43 -3.57", "Cu 5.09 -3.11 -3.56", "Cu -3.73 3.43 -3.57"]}, "run_times": ["the ground state of a slab in VASP, in PBEsol and then RPBE and then r²SCAN (86 atoms): 2,448 s on 16 vCPUs (Intel Xeon).", "a core hole of a slab in VASP, in PBEsol and then RPBE and then r²SCAN, 5 runs (86 atoms): 1,701 to 3,261 s each on 16 vCPUs (AMD EPYC)."]}